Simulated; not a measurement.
{"formula": "Ba3Au4In4", "space_group": "Immm", "property": "relaxed structure and formation energy", "method": {"name": "r²SCAN", "program": "dft", "known_error": "On alloys and other crystals with few anions or none in our tests, it missed measured formation enthalpies by 0.05 eV per atom and volumes by 1.5% on average. Its competing phases and elements may have used any of our builds. Put on one zero, their energies agreed within 0.13 meV per atom in nine of ten, but about one magnetic run in fifty ended in another state."}, "notes": ["A learned potential took the relaxation's first steps, and DFT finished it. No distortion of lower symmetry was looked for, except any that an order of spins or orbitals brings, so the crystal may be unstable against one.", "The values with spin–orbit coupling rest on a further run, with no atom moved. All the others leave it out.", "The hull is built from a list of measured and predicted phases of these elements, in the same method. Most of those were relaxed by a learned potential and then loosely by DFT, which in a few left the potential's cell as it was.", "In our tests the cohesive energies of 22 transition metals missed by 0.4 eV per atom on average, and a compound carries its elements' errors in proportion.", "The states at the Fermi level are averaged over about 0.1 eV.", "A label such as Ba1 counts that element's sites, in the structure's order.", "The formation energy is relative to bcc Ba, fcc Au and tetragonal In.", "Our list of phases has no other structure of this formula, so none was compared."], "structure": {"cell": {"a": 4.656, "b": 8.087, "c": 16.004}, "sites": [["Ba", "2a", 0, 0, 0], ["Ba", "4j", 0.5, 0, 0.3812], ["Au", "4h", 0, 0.2025, 0.5], ["Au", "4i", 0, 0, 0.2206], ["In", "8l", 0, 0.3076, 0.324]], "relaxed_in": "r²SCAN", "before_relaxation": {"source": "a calculated one from the Alexandria database", "space_group": "Immm", "cell": {"a": 4.748, "b": 8.096, "c": 16.205}, "sites": [["Ba", "2a", 0, 0, 0], ["Ba", "4j", 0.5, 0, 0.3792], ["Au", "4h", 0, 0.1979, 0.5], ["Au", "4i", 0, 0, 0.2191], ["In", "8l", 0, 0.3072, 0.3251]]}}, "values": {"formation_energy_eV_per_atom": -0.69, "energy_above_hull_meV_per_atom": 13, "cohesive_energy_eV_per_atom": 3.36, "band_gap_eV": 0.0, "states_at_fermi_level_per_eV_per_atom": 0.39, "unenhanced_sommerfeld_coefficient_mJ_per_K2_per_mol_of_atoms": 0.92, "density_g_per_cm3": 9.14, "volume_Å3_per_atom": 27.39, "magnetic_order": "none", "formation_energy_with_spin_orbit_eV_per_atom": -0.696, "band_gap_with_spin_orbit_eV": 0.0, "states_at_fermi_level_with_spin_orbit_per_eV_per_atom": 0.4, "dimensions_of_bonding": 3, "is_polar": false, "nearest_neighbours_Å": {"Au–In": 2.89, "Ba–Au": 3.35}, "neighbours": {"Ba1": "6 Au (4 at 3.35 and 2 at 3.53 Å)", "Ba2": "6 Au (4 at 3.42 and 2 at 3.47 Å), 6 In (4 at 3.53 and 2 at 3.63 Å) and 1 Ba at 3.80 Å", "Au1": "2 In at 2.94 Å (146° apart), 1 Au at 3.28 Å and 6 Ba (2 at 3.35 and 4 at 3.42 Å)", "Au2": "6 In (4 at 2.89 and 2 at 2.99 Å) and 3 Ba (2 at 3.47 and 1 at 3.53 Å)", "In": "4 Au (2 at 2.89, 1 at 2.94 and 1 at 2.99 Å), 3 In (1 at 3.11 and 2 at 3.45 Å) and 3 Ba (2 at 3.53 and 1 at 3.63 Å)"}, "lowest_mixture_of_other_formulas": [{"formula": "BaAuIn3", "space_group": "I4mm", "share_of_atoms": 0.455, "formation_energy_eV_per_atom": -0.616, "structure_is_by_analogy": true}, {"formula": "BaAu2", "space_group": "P6/mmm", "share_of_atoms": 0.409, "formation_energy_eV_per_atom": -0.816, "structure_is_from": "the Materials Project"}, {"formula": "BaIn2", "space_group": "Imma", "share_of_atoms": 0.136, "formation_energy_eV_per_atom": -0.655, "structure_is_from": "the Materials Project"}], "energy_above_that_mixture_meV_per_atom": 13}, "notes_on_the_results": {"notes": ["The relaxed crystal is itself among the listed phases, one from Alexandria.", "No lower state came from starting with parallel spins."]}, "run_times": {"relaxation_and_ground_state": ["The learned potential PET-MAD, first guess at the structure, which DFT may not use (11 atoms): 16 s on 4 vCPUs (AMD EPYC).", "r²SCAN single point, 5 runs (11 atoms): from 18 s (45 k-points, spin-polarised) to 40 s (288 k-points) on 4 vCPUs (AMD EPYC), summing to 2.0 min.", "r²SCAN relaxation (11 atoms, 135 k-points, 5 steps): 14 s on 16 vCPUs (AMD EPYC).", "r²SCAN single point with band energies (11 atoms, 160 k-points, bands at 123 k-points): 19 s on 16 vCPUs (AMD EPYC).", "r²SCAN single point with density of states (11 atoms, 80 k-points, 640-point k-mesh for the density of states): 15 s on 16 vCPUs (AMD EPYC).", "r²SCAN+SOC single point with density of states (11 atoms, 80 k-points, 640-point k-mesh for the density of states): 47 s on 16 vCPUs (AMD EPYC).", "Together these used 35 vCPU-minutes."]}}